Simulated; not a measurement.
{"formula": "Ru2HfSn", "space_group": "Fm-3m", "property": "relaxed structure and ground state", "method": {"name": "r²SCAN", "program": "VASP 6.6.1", "in_general": "The crystal is relaxed with density functional theory in VASP, a plane-wave PAW code, using r²SCAN, a meta-GGA functional, with spin. DFT starts from a learned potential's guess (PET-MAD or PET-OMat) where that lies near the starting structure, and from the starting structure too where the guess goes far. A few collinear magnetic orders are tried wherever a moment survives, and the relaxation keeps the starting symmetry unless such an order lowers it. All this is at 0 K, for perfectly ordered crystals, without zero-point energy, spin–orbit coupling, a Hubbard U or long-range dispersion forces. VASP gives the energies, forces and stresses, and our own optimiser moves the atoms and the cell, with the stress corrected for the finite cutoff.", "caveats": ["Grey tin, the reference for Sn, really lies about 0.02 eV per atom below white tin, the metal (Mehl et al., arXiv:2010.07168), and r²SCAN makes that 0.13. So a metal's formation energy can be about 0.1 eV too high for each Sn atom, as our fit to measured intermetallics also finds, with a wide scatter. That changes its energy above competing phases only as far as elemental Sn is one of those competing phases.", "In tests, the formation energies of hafnium's oxides and nitrides differed by up to 0.07 eV per atom between programs that used the same functional."]}, "notes": ["Grey tin, the reference for Sn, really lies about 0.02 eV per atom below white tin, the metal (Mehl et al., arXiv:2010.07168), and r²SCAN makes that 0.13. So a metal's formation energy can be about 0.1 eV too high for each Sn atom, as our fit to measured intermetallics also finds, with a wide scatter. That changes its energy above competing phases only as far as elemental Sn is one of those competing phases."], "structure": {"cell": {"a": 6.399}, "sites": [["Ru", "8c", 0.25, 0.25, 0.25], ["Hf", "4a", 0, 0, 0], ["Sn", "4b", 0.5, 0.5, 0.5]], "relaxed_in": "r²SCAN", "starting_structure": "a calculated one from the Materials Project", "before_relaxation": {"space_group": "Fm-3m", "cell": {"a": 6.402}, "sites": [["Ru", "8c", 0.25, 0.25, 0.25], ["Hf", "4a", 0, 0, 0], ["Sn", "4b", 0.5, 0.5, 0.5]]}}, "values": {"volume_Å3_per_atom": 16.38, "density_g_per_cm3": 12.66, "formation_energy_eV_per_atom": -0.691, "cohesive_energy_eV_per_atom": 6.25, "band_gap_eV": 0.0, "magnetic_order": "none"}, "notes_on_the_results": {"notes": ["Relaxed Ru₂HfSn: space group Fm-3m, 4 atoms in the primitive cell, 16.38 Å³ per atom, 12.66 g/cm³", "Neighbours: Ru has 4 Hf at 2.77 Å, 4 Sn at 2.77 Å and 6 Ru at 3.20 Å. Hf has 8 Ru at 2.77 Å and 6 Sn at 3.20 Å. Sn has 8 Ru at 2.77 Å and 6 Hf at 3.20 Å.", "Formation energy: −0.691 eV per atom, from hcp Ru (space group P6_3/mmc), hcp Hf (space group P6_3/mmc) and grey Sn (space group Fd-3m).", "Cohesive energy: 6.25 eV per atom, from free atoms. The elements' own are Ru 6.29, Hf 6.43, Sn 3.22. These all leave out spin–orbit coupling, which usually lowers a free atom's energy more than a bound one's, and so would probably lower the crystal's cohesive energy.", "Magnetism: no moments. No lower state came from starting with parallel spins. The first, coarse run had moments, which died in the relaxation.", "Band gap (r²SCAN): none, as the valence and conduction bands overlap, by at least 0.10 eV. The density of states at the Fermi level, averaged over about 0.1 eV, is 0.03 per eV per atom."]}, "run_times": {"this_calculation": ["The learned potential PET-MAD, first guess at the structure, which DFT may not use (4 atoms): 13 s on 4 vCPUs (AMD EPYC).", "VASP, r²SCAN single point, 3 runs (4 atoms, light settings): from 25 s (7×7×7 k-mesh) to 53 s (7×7×7 k-mesh, spin-polarised) on 4 vCPUs (AMD EPYC), summing to 2.0 min.", "The learned potential PET-OMat, finite-difference Hessian to precondition DFT's relaxation, 3 runs (4 atoms): 8 to 12 s each on 4 vCPUs (AMD EPYC), summing to 29 s.", "VASP, r²SCAN relaxation, 2 runs (4 atoms, 7×7×7 k-mesh, spin-polarised, 2 steps): 2.5 to 2.8 min each on 4 vCPUs (AMD EPYC).", "VASP, r²SCAN relaxation (4 atoms, 12×12×12 k-mesh, 2 steps): 1.8 min on 16 vCPUs (Intel Xeon).", "VASP, r²SCAN single point with band energies (4 atoms, 9×9×9 k-mesh, bands at 259 k-points): 4.1 min on 4 vCPUs (AMD EPYC).", "Together these used 78 vCPU-minutes."]}}